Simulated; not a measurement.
{"formula": "Mn2B3", "space_group": "Cmcm", "property": "electric field gradients and quadrupole couplings", "method": {"name": "r²SCAN", "program": "dft", "known_error": "In our tests on 74 crystals, none a known magnet or with a U, 83 quadrupole couplings lay typically 10% from the measured ones, but small ones can be far off, and in four salts with nearly degenerate d orbitals Fe's Mössbauer splittings were mostly 1.6 to 3 times too large."}, "notes": ["The gradients are for atoms at rest. Vzz is the tensor's principal value of largest size. A coupling is the size of eQVzz/h, for the isotope's tabulated quadrupole moment Q (Stone, IAEA, INDC(NDS)-0833, 2021). A site's number counts its element's sites in the structure's order.", "The gradients are those of the magnetic state, whose order, uneven filling of the orbitals or slight distortion can give a site a gradient or an asymmetry that the structure's symmetry forbids. Where it makes a site's atoms differ, the largest is given. An NQR line leaves out the hyperfine field of that order, which would split it.", "The remaining notes are on the crystal's structure and ground state.", "r²SCAN can give a metal moments that are too large, or that the real one lacks, and can choose the wrong order."], "caution": "Some of these results are doubtful; see the notes after them.", "structure": {"cell": {"a": 2.989, "b": 18.257, "c": 2.992}, "sites": [["Mn", "4c", 0, 0.0708, 0.25], ["Mn", "4c", 0, 0.7951, 0.25], ["B", "4c", 0, 0.3808, 0.25], ["B", "4c", 0, 0.4759, 0.25], ["B", "4c", 0, 0.6704, 0.25]], "relaxed_in": "r²SCAN", "starting_structure": "a calculated one from the Open Quantum Materials Database"}, "values": {"sites": {"Mn1": {"Vzz_1e21_V_per_m2": 3.41, "asymmetry": 0.04, "isotope": "55Mn", "quadrupole_coupling_size_MHz": 27.2, "highest_NQR_line_MHz": 8.15}, "Mn2": {"Vzz_1e21_V_per_m2": 2.05, "asymmetry": 0.32, "isotope": "55Mn", "quadrupole_coupling_size_MHz": 16.3, "highest_NQR_line_MHz": 4.81}, "B1": {"Vzz_1e21_V_per_m2": 0.64, "asymmetry": 0.54, "Vzz_axis": "along a", "isotope": "11B", "quadrupole_coupling_size_MHz": 0.629, "highest_NQR_line_MHz": 0.33}, "B2": {"Vzz_1e21_V_per_m2": 1.0, "asymmetry": 0.08, "Vzz_axis": "along a", "isotope": "11B", "quadrupole_coupling_size_MHz": 0.98, "highest_NQR_line_MHz": 0.491}, "B3": {"Vzz_1e21_V_per_m2": -0.5, "asymmetry": 0.78, "Vzz_axis": "along c", "isotope": "11B", "quadrupole_coupling_size_MHz": 0.496, "highest_NQR_line_MHz": 0.272}}}, "ground_state": {"method": "r²SCAN", "program": "dft", "energy_above_hull_meV_per_atom": 36, "magnetic_order": "antiferromagnetic", "kind_of_order_is_decided_in_this_method": false}, "notes_on_the_results": {"notes": ["By Löwdin's projections, B1's p orbital along the axis of Vzz holds 0.92 electrons, and the two across it 0.92 each on average; B2's p orbital along the axis of Vzz holds 0.89 electrons, and the two across it 0.92 each on average; B3's p orbital along the axis of Vzz holds 0.91 electrons, and the two across it 0.95 each on average. These counts move charge from anions to cations, so they compare only between sites with like neighbours, and to about 0.03 electron. In our tests an imbalance of under 0.2 electron followed the gradient poorly.", "At Mn1 and Mn2, a coarser mesh of k-points may change the gradient by up to a quarter, or by 0.04 × 10²¹ V/m² where it is small.", "The remaining notes are on the crystal's structure and ground state.", "The magnetic order is undecided, since the lowest states are too close to rank with confidence.", "In its magnetic order, a distortion shifts atoms by up to 0.02 Å, which is averaged out in the structure that is given."]}, "run_times": {"this_property": ["r²SCAN single point with electric field gradients, 2 runs (20 atoms, spin-polarised): 76 s (594 k-points) and 2.1 min (1,188 k-points) on 16 vCPUs (AMD EPYC).", "r²SCAN single point (20 atoms, 616 k-points, spin-polarised): 67 s on 16 vCPUs (AMD EPYC).", "Together these used 71 vCPU-minutes."]}}